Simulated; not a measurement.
{"formula": "PbTe", "space_group": "Fm-3m", "property": "sound speeds, the Debye temperature, and rough estimates of the thermal conductivity", "method": {"name": "Christoffel's equation for sound, starting from the crystal as relaxed in revPBE+D3", "program": "dft", "run_in": "revPBE+D3", "by_quantity": ["Debye temperature, longitudinal speed of sound, transverse speed of sound: revPBE+D3, from the elastic constants"], "in_general": "The elastic constants, from strained cells in the ground state's own method, give the speeds and the Debye temperature. Cahill's model gives the conductivity of a glass, and Slack's formula a rough one for the crystal, with no scattering calculated and the anharmonicity guessed from Poisson's ratio. In our test on 51 measured crystals, with r²SCAN's elastic constants, Slack's was typically off by a factor of 2.6, either way. The ground state's own program gives the stresses. Our own scripts fit the elastic constants to them, and apply the published formulas."}, "values": {"longitudinal_sound_speed_of_a_polycrystal_in_km/s": 3.1, "shear_sound_speed_of_a_polycrystal_in_km/s": 1.81, "Debye_mean_of_the_sound_speeds_in_km/s": 1.87, "highest_sound_speed_in_any_direction_in_km/s": 3.98, "lowest_sound_speed_in_any_direction_in_km/s": 1.28, "acoustic_impedance_of_a_polycrystal_in_MRayl": 25.8, "Debye_temperature_from_the_elastic_constants_in_K": 173, "least_lattice_thermal_conductivity_at_300_K_by_Cahill's_model_in_W/(m_K)": 0.35, "lattice_thermal_conductivity_at_300_K_by_Slack's_formula_in_W/(m_K)": 8.8}, "structure": {"cell": {"a": 6.44}, "sites": [["Pb", "4a", 0, 0, 0], ["Te", "4b", 0.5, 0.5, 0.5]], "relaxed_in": "revPBE+D3", "starting_structure": "a measured one from the Crystallography Open Database"}, "notes_on_the_results": {"notes": ["Sound, from the elastic constants by the DFT code's revPBE+D3: in a polycrystal 3.10 km/s lengthwise and 1.81 in shear, from a bulk modulus of 43.7 GPa, a shear modulus of 27.4 GPa and a density of 8.33 g/cm³. Its acoustic impedance is 25.8 MRayl.", "The three waves' speeds in km/s are 3.98, 1.28 and 1.28 along a. Over all directions they range from 1.28 to 3.98.", "Debye temperature: 173 K, from a mean speed of 1.87 km/s, which is over the single crystal's directions and weights the slowest waves most.", "Cahill's model gives 0.35 W/(m K) at 300 K for the conductivity that its lattice would have as a glass, which is roughly the least that it could have.", "Slack's formula gives 8.8 W/(m K) at 300 K, for 2 atoms in the primitive cell and a Grüneisen parameter of 1.46, which is only guessed from Poisson's ratio, 0.24. No scattering of phonons was calculated."]}, "run_times": {"this_calculation": ["revPBE+D3 relaxation in a fixed cell for the elastic constants, 2 runs (2 atoms, 9×9×9 k-mesh, 1 step): 8 to 10 s each on 4 vCPUs (Intel Xeon)."]}}